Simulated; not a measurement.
{"formula": "Cs2YPuO6", "space_group": "Fm-3m", "property": "magnetic ground state among collinear orders", "method": {"name": "r²SCAN", "program": "dft", "known_error": "On compounds of Ce, Yb and the actinides in our tests, it told rightly whether a magnet has a net moment or is an antiferromagnet in 29 of 41, and gave moments to 30 of 43 that have no magnetic order."}, "notes": ["The moments are spins alone, and a site's is that within a sphere whose radius is about 0.4 of its atom's shortest bond.", "The values with spin–orbit coupling rest on a further run, with no atom moved and the spins started along c. All the others leave it out. A small change in an actinide's spin doesn't show that the coupling matters little.", "A partly filled 5f shell has several states in r²SCAN, and a calculation can end in one that is up to 0.1 eV per atom above the lowest, with another gap and another ranking of the magnetic orders.", "The moments on plutonium are the spins alone, without the orbital moment, which opposes the spin and is usually as large or larger. The real moments on plutonium, and their order, may be quite different, or they may vanish.", "r²SCAN puts the filled 5f levels of plutonium too high and the empty ones too low, so the real gap may be much wider than r²SCAN's, as it was by 1.5 to 2 eV in our tests of three dioxides.", "With spin–orbit coupling a gap in r²SCAN is usually too narrow, so it needn't be nearer the real one than the gap without."], "caution": "Some of these results are doubtful; see the notes after them.", "structure": {"cell": {"a": 8.719}, "sites": [["Cs", "8c", 0.25, 0.25, 0.25], ["Y", "4a", 0, 0, 0], ["Pu", "4b", 0.5, 0.5, 0.5], ["O", "24e", 0.2674, 0, 0]], "relaxed_in": "r²SCAN", "starting_structure": "a calculated one from the Alexandria database"}, "values": {"magnetic_order": "antiferromagnetic", "kind_of_order_is_decided_in_this_method": true, "net_moment_μB_per_formula_unit": 0.0, "site_moments_μB": {"Pu": [1.22, -1.22], "O": [0.07, -0.07]}, "with_spin_orbit": {"sizes_of_spin_moments_μB": {"Pu": 1.11}}, "without_it_on_the_same_k_points": {"sizes_of_spin_moments_μB": {"Pu": 1.22}}, "list_of_orders": [{"order": "the ground state's order (spins opposed in half of the Pu–Pu pairs at 6.17 Å)", "energy_meV_per_magnetic_atom": -2.4}, {"order": "parallel spins", "energy_meV_per_magnetic_atom": 0}, {"order": "spins opposed in 2/3 of the Pu–Pu pairs at 6.17 Å", "energy_meV_per_magnetic_atom": 0.4}, {"order": "no moments", "energy_meV_per_magnetic_atom": 713}]}, "ground_state": {"method": "r²SCAN", "program": "dft", "energy_above_hull_meV_per_atom": 55}, "notes_on_the_results": {"notes": ["By their coarse meshes of k-points, the list's energies can be several meV off.", "Spins are opposed in half of the Pu–Pu pairs at 6.17 Å and in all at 8.72 Å. The spins form alternating (111) layers, 5.0 Å apart. With its spins parallel, the net moment is 1.00 μB per formula unit, which counts the spin outside the spheres too.", "This is the lowest state found from four collinear starts. The list's distances and energies, per Pu, are from rougher runs with fewer k-points, on the structure relaxed from parallel spins. With the full k-points, and relaxed only where that promised a gain, this state lies 2.3 meV per Pu below parallel spins. Relaxing this order promised next to no gain, so its structure is the one to which the parallel start relaxed. In the list, the state at +713 is a metal."]}}